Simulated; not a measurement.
{"formula": "C10H5F5Fe", "space_group": "P2_1/m", "property": "band gap under pressure", "method": {"name": "r²SCAN+rVV10, from cells of slightly less and more volume with the shape and atoms relaxed, at 0 K", "program": "dft", "known_error": "In our tests of r²SCAN on nine mostly stiff crystals without moments, the gap's dE/d ln V was on average 1.0 eV from the measured one and its dE/dP 7 meV per GPa, though a soft crystal's error per GPa can be many times that."}, "notes": ["Its molecules, chains or layers are only weakly bound to one another, so the modulus, and any slope per GPa, is rough.", "The remaining notes are on the crystal's structure and ground state.", "In a crystal of molecules, the gap in r²SCAN+rVV10 was typically 35 to 45% narrower than by G₀W₀ in our tests."], "caution": "Some of these results are doubtful; see the notes after them.", "structure": {"cell": {"a": 6.564, "b": 9.902, "c": 7.163, "beta": 112.49}, "sites": [["Fe", "2e", 0.0109, 0.25, 0.272], ["C", "2e", 0.1744, 0.25, 0.0883], ["C", "2e", 0.6844, 0.25, 0.0889], ["C", "4f", 0.1768, 0.6779, 0.5788], ["C", "4f", 0.2276, 0.1335, 0.2149], ["C", "4f", 0.2628, 0.6334, 0.784], ["C", "4f", 0.314, 0.1783, 0.4193], ["H", "2e", 0.622, 0.25, 0.9258], ["H", "4f", 0.1174, 0.6142, 0.4466], ["H", "4f", 0.279, 0.5298, 0.834], ["F", "2e", 0.1032, 0.25, 0.8869], ["F", "4f", 0.2116, 0.0054, 0.1533], ["F", "4f", 0.3944, 0.1011, 0.5838]], "relaxed_in": "r²SCAN+rVV10", "starting_structure": "a measured one from the Crystallography Open Database"}, "values": {"gap_slope_with_pressure_meV_per_GPa": -6.4, "gap_slope_with_log_volume_eV": 0.08, "least_direct_gap_slope_with_log_volume_eV": 0.03, "hydrostatic_bulk_modulus_GPa": 12.5}, "ground_state": {"method": "r²SCAN+rVV10", "program": "dft", "energy_above_hull_meV_per_atom": 483, "band_gap_eV": 3.23, "magnetic_order": "none"}, "notes_on_the_results": {"notes": ["With 2% less and more volume (steps of 0.02 in ln V), and the shape and atoms relaxed, the pressure changes by +0.27 and −0.23 GPa, which is a bulk modulus of 12.5 GPa. Each 1% of volume changes a by 0.22%, b by 0.48% and c by 0.21%, and the angles too.", "The r²SCAN+rVV10 gap changes by −1 meV when squeezed and by +2 meV when stretched, so dE/d ln V is 0.08 eV and dE/dP is −6.4 meV per GPa.", "The least direct gap changes by 0 meV when squeezed and by +1 meV when stretched, so its dE/d ln V is 0.03 eV and its dE/dP is −2.8 meV per GPa.", "In this method a strain lowers the structure's energy, so it is mechanically unstable, and these results are for it with its symmetry kept.", "A slope of under 1 eV in the volume is within the method's error, so even its sign is unsure.", "The remaining notes are on the crystal's structure and ground state.", "Its volume ends 5% smaller than in the measured structure from which it began. The calculation leaves out thermal and zero-point expansion."]}, "run_times": {"this_property": ["r²SCAN+rVV10 relaxation in a fixed cell, 9 runs (42 atoms, 90 k-points): from 19 s (2 steps) to 67 s (8 steps) on 16 vCPUs, summing to 6.7 min.", "r²SCAN+rVV10 single point with band energies, 3 runs (42 atoms, 24 k-points): from 9 s (bands at 39 k-points) to 16 s (bands at 37 k-points) on 16 vCPUs, summing to 37 s.", "Together these used 2.0 vCPU-hours."]}}